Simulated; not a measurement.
{"formula": "PdHfF6", "space_group": "Fm-3m", "property": "relaxed structure and formation energy", "method": {"name": "r²SCAN", "program": "dft", "known_error": "On oxides and halides in our tests, it missed measured formation enthalpies by 0.07 eV per atom and volumes by 1% on average. Its competing phases and elements may have used any of our builds. Put on one zero, their energies agreed within 0.13 meV per atom in nine of ten, but about one magnetic run in fifty ended in another state."}, "notes": ["The values with spin–orbit coupling rest on a further run, with no atom moved and the spins started along c. All the others leave it out.", "The hull is built from a list of measured and predicted phases of these elements, in the same method. Most of those were relaxed by a learned potential and then loosely by DFT, which in a few left the potential's cell as it was.", "In our tests the cohesive energies of 22 transition metals missed by 0.4 eV per atom on average, and a compound carries its elements' errors in proportion.", "The formation energy is relative to fcc Pd (ferromagnetic in r²SCAN, unlike the real metal; the moments lower that metal by about 10 meV per Pd atom), hcp Hf and F₂ molecules.", "Its gap is called direct or indirect in the zone of the magnetic cell, which is twice as large as the crystal's primitive cell and folds its bands.", "With spin–orbit coupling a gap in r²SCAN is usually too narrow, so it needn't be nearer the real one than the gap without.", "r²SCAN can choose the wrong magnetic order, or give one to a crystal that really has none."], "caution": "Some of these results are doubtful; see the notes after them.", "values": {"formation_energy_eV_per_atom": -3.033, "energy_above_hull_meV_per_atom": 44, "cohesive_energy_eV_per_atom": 5.0, "band_gap_eV": 2.78, "gap_is_direct": true, "least_direct_gap_eV": 2.78, "density_g_per_cm3": 4.59, "volume_Å3_per_atom": 18.02, "magnetic_order": "antiferromagnetic", "kind_of_order_is_decided_in_this_method": true, "net_moment_μB_per_formula_unit": 0.0, "formation_energy_with_spin_orbit_eV_per_atom": -3.032, "band_gap_with_spin_orbit_eV": 2.61, "dimensions_of_bonding": 3, "is_polar": false, "nearest_neighbours_Å": {"Hf–F": 2.0, "Pd–F": 2.16}, "neighbours": {"Pd": "6 F at 2.16 Å [PdF₆ octahedron]", "Hf": "6 F at 2.00 Å [HfF₆ octahedron]", "F": "1 Hf at 2.00 Å and 1 Pd at 2.16 Å (Hf–F–Pd 180°)"}, "lowest_mixture_of_other_formulas": [{"formula": "HfF4", "space_group": "P4_2/m", "share_of_atoms": 0.625, "formation_energy_eV_per_atom": -4.076, "structure_is_by_analogy": true}, {"formula": "PdF2", "space_group": "Pa-3", "share_of_atoms": 0.375, "formation_energy_eV_per_atom": -1.412, "structure_is_from": "the Materials Project"}], "energy_above_that_mixture_meV_per_atom": 44}, "structure": {"cell": {"a": 8.324}, "sites": [["Pd", "4a", 0, 0, 0], ["Hf", "4b", 0.5, 0.5, 0.5], ["F", "24e", 0.26, 0, 0]], "relaxed_in": "r²SCAN", "before_relaxation": {"source": "a calculated one from the Open Quantum Materials Database", "space_group": "Fm-3m", "cell": {"a": 8.18}, "sites": [["Pd", "4a", 0, 0, 0], ["Hf", "4b", 0.5, 0.5, 0.5], ["F", "24e", 0.2587, 0, 0]]}}, "notes_on_the_results": {"notes": ["A learned potential took the relaxation's first steps, and DFT finished it. Its relaxation looked for no distortion of lower symmetry, except any that an order of spins or orbitals brings. A separate calculation of its harmonic phonons, in the same method, gave an imaginary mode. That may mean that the crystal would distort at 0 K, but in a metal or a magnet it can also be only an error of that calculation. These values are for the structure as given.", "Through its 6 F, Pd shares corners with 6 Hf. Through its 6 F, Hf shares corners with 6 Pd.", "Another structure of this formula, one built by analogy in space group R-3, lies 8 meV per atom below the crystal. That structure has a formation energy of −3.041 eV per atom and 15.5 Å³ per atom, and is listed with 8 atoms in its primitive cell. On its own mesh of k-points, that structure's gap is 2.3 eV in r²SCAN (a full calculation may find another magnetic order, and a gap that differs by about 1 eV).", "The HfF₄ in the mixture lies 6 meV per atom below a measured form, which is in space group C2/c (COD 1539700).", "The PdF₂ in the mixture lies 2 meV per atom below its usual form, which is in space group P4_2/mnm (COD 2310524).", "Without a U, the gap in r²SCAN of a compound with moments on an open d shell can be several times too narrow."]}, "run_times": {"relaxation_and_ground_state": ["The learned potential PET-MAD, first guess at the structure, which DFT may not use (8 atoms): 11 s on 4 vCPUs (Intel Xeon).", "r²SCAN single point, 7 runs: from 6 s (8 atoms, 4×4×4 k-mesh, spin-polarised) to 12 s (8 atoms, 8×8×8 k-mesh, spin-polarised) on 4 vCPUs (AMD EPYC), summing to 64 s.", "r²SCAN single point (16 atoms, 256 k-points, spin-polarised): 13 s on 16 vCPUs (AMD EPYC).", "r²SCAN relaxation (8 atoms, 4×4×4 k-mesh, spin-polarised, 5 steps): 7 s on 4 vCPUs (AMD EPYC).", "r²SCAN single point with band energies, 3 runs (16 atoms, 256 k-points, spin-polarised): from 13 s (bands at 15 k-points) to 19 s (bands at 40 k-points) on 16 vCPUs (AMD EPYC), summing to 50 s.", "r²SCAN single point with band energies (16 atoms, 25 k-points, bands at 10 k-points, spin-polarised): 14 s on 4 vCPUs (AMD EPYC).", "r²SCAN+SOC single point with band energies, 2 runs (16 atoms, 25 k-points): 62 s (bands at 10 k-points) and 9.5 min (with a search for the band edges over many further k-points) on 16 vCPUs (AMD EPYC).", "Together these used 3.2 vCPU-hours."]}}